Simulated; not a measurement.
{"series": "Core levels after a step on several surfaces: GaEt₃ dissociates at its bond to Et", "what_changes": "the surface", "about": "These values are gathered from the members' own records, and the series may have further members that aren't given here. A pair of members is compared in the methods that have both. The methods disagree on it if two put it in opposite orders, each by more than any stated margin, and it's otherwise too close to tell if one is within that margin. Signs are counted likewise. A percentage is null where the mean size is within the margin. Agreement between methods doesn't show that they're right.", "quantities": [{"quantity": "shift from the substrate's own line, of a surface atom that the species has changed, in eV", "methods_and_checks": ["Plane-wave PAW DFT in VASP 6.6.1, as the difference of total energies with and without a core hole, corrected on a surface for the hole's periodic images. Each functional takes the same structure, which r²SCAN+rVV10 in our DFT code relaxed, mostly from a learned potential's proposal. Each element's binding energies are tied to one measured line, so the functionals' agreement on their size shows little, and it's their changes between members that test them. The runs have a frozen core, and on our test molecules r²SCAN's 2p shifts of Al, Si, P and S were on average 6 to 7% larger than all-electron PySCF's, by up to 0.6 eV, and some metals' were off by as large a share or more. A small shift whose initial- and final-state parts nearly cancel can be off by a larger one. A member with unlike atoms of an element gives the sort that its note names. Unless the quantity names an element, that atom can be of another element from one member to the next, as the one that binds comes first. Outside metals each face has its own zero, its vacuum level, so a change of binding energy between faces includes that of their potentials, and spectra wouldn't show it as it stands. Members can differ in their site and coverage, and their own records have the known errors."], "members": [{"member": "bare TiN(100)", "note": "2p3/2 of surface Ti bonded to 5 N, and to C of the species; its sort is unchecked against measurements", "r²SCAN": 0.37, "RPBE": 0.26, "PBEsol": 0.22}, {"member": "bare monoclinic HfO₂(-111)", "note": "4f7/2 of surface Hf bonded to 6 O, and to C of the species; its sort is unchecked against measurements", "r²SCAN": -0.48, "HSE06": -0.5, "PBEsol": -0.43}], "agreement": {"margin": 0.1, "all methods": {"on_each_member's_sign": {"agree": 2, "disagree": 0}, "on_each_pair's_order": {"agree": 1, "disagree": 0}}, "PBEsol against r²SCAN": {"on_each_member's_sign": {"agree": 2, "disagree": 0}, "on_each_pair's_order": {"agree": 1, "disagree": 0}, "mean_difference": -0.05, "mean_absolute_difference_as_percent_of_the_mean_size": 23.5, "mean_absolute_difference_in_changes_between_members_as_percent_of_their_mean_size": 23.5}}}]}